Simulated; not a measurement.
{"formula": "ZnInGaTe3S", "space_group": "P1", "property": "band gap", "method": {"name": "HSE06, without phonons or spin–orbit coupling, but for the values that name the coupling", "program": "dft", "known_error": "In our tests on 150 semiconductors to which it gave 1 to 4 eV, HSE06 missed the measured gap by 0.3 eV on average, and was up to about 1 eV too narrow in ionic ones."}, "notes": ["The change that spin–orbit coupling makes to the gap is from HSE06 made self-consistent with it.", "In our tests on 16 gaps under 4 eV, HSE06 with the coupling was 0.2 eV narrower than measured on average, and it can be 1 eV narrower in an ionic crystal.", "Coordinates of k are in the reciprocal axes of the conventional cell."], "structure": {"cell": {"a": 5.995, "b": 6.001, "c": 7.109, "alpha": 113.42, "beta": 114.85, "gamma": 91.76}, "sites": [["Zn", "1a", 0, 0, 0], ["In", "1a", 0.4643, 0.4659, 0.9935], ["Ga", "1a", 0.6971, 0.2379, 0.473], ["Te", "1a", 0.0894, 0.6189, 0.7099], ["Te", "1a", 0.581, 0.062, 0.7119], ["Te", "1a", 0.8795, 0.8778, 0.2706], ["S", "1a", 0.3517, 0.3422, 0.2478]], "relaxed_in": "r²SCAN+rVV10", "starting_structure": "a calculated one from the Open Quantum Materials Database"}, "values": {"band_gap_eV": 1.91, "gap_type": "indirect, but nearly direct", "valence_top_at": "Γ", "conduction_bottom_at": "zone-boundary point k = (0.5, 0.5, −0.5)", "least_direct_gap_eV": 1.93, "least_direct_gap_at": "Γ", "band_gap_with_spin_orbit_eV": 1.7, "least_direct_gap_with_spin_orbit_eV": 1.72}, "ground_state": {"method": "r²SCAN+rVV10", "program": "dft", "energy_above_hull_meV_per_atom": 39, "band_gap_eV": 1.48, "band_gap_with_spin_orbit_eV": 1.3, "magnetic_order": "none"}, "run_times": {"this_property": ["HSE06 single point with band energies, 2 runs (7 atoms): 21 s (3×3×3 k-mesh, bands at 3 k-points) and 58 s (100 k-points, bands at 6 k-points) on 16 vCPUs (AMD EPYC).", "HSE06+SOC single point with band energies (7 atoms, 3×3×3 k-mesh, bands at 3 k-points): 2.5 min on 16 vCPUs (AMD EPYC).", "Together these used 61 vCPU-minutes."]}}